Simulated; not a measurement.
{"formula": "Sr2Ca3Si4", "space_group": "P2_1/c", "property": "orbital make-up of the electronic states", "method": {"name": "r²SCAN, with Löwdin's projections of the states", "program": "our DFT code", "known_error": "In our tests on 61 crystals, our DFT code and VASP agreed within 0.05 eV on a centre and 1 point on a share nine times in ten, but another choice of orbitals often changes a share by 10 to 60% of itself, and typically moves a centre by 0.1 eV, or by 0.3 for an early metal's d and 0.7 for a metal's p."}, "notes": ["Our DFT code projects the states on free atoms' orbitals, made orthogonal by Löwdin's method, and our own script averages over energy, so counts and shares are approximate.", "A shell's centre is the mean energy of the middle 80% of its filled states, over all its element's atoms, and its marks are the means around their 10% and 90% points. Its count includes its share of the bonds, so a formally empty shell has one too.", "Energies are from the Fermi level, and states are counted down to −17 eV. A shell may have gaps between its marks, so its centre is a mean and needn't be a level. Weight in a distant band can pull a mark far out, and the centre too.", "Densities of states are of both spins, and are converged to about 5%, except beside narrow peaks and in dips. Those at the Fermi level are averaged over about 0.1 eV, so beside a steep edge they take in its tail.", "The rest of the states lies in shells that aren't named, such as most elements' outer s, or in no orbital, as between the atoms. Most metals' empty p shells aren't projected on, so their neighbours' counts and shares take in part of that weight.", "The empty d shells of Sr and Ca are projected on for the shares, and not for the counts.", "The d shells of Sr and Ca are wide enough to take in part of the neighbours' states, so their weight at the Fermi level can be too high."], "caution": "The crystal's structure or ground state is in some doubt; see the notes after the results.", "values": {"filled_shells": {"Si 3p": {"electrons_per_atom": 3.8, "centre_eV": -1.62, "lower_mark_eV": -3.9, "upper_mark_eV": -0.3}}, "states_at_the_fermi_level_per_eV_per_atom": 0.76, "mean_states_per_eV_per_atom_in_ranges_from_the_fermi_level": {"−1.5 to 0 eV": 0.63, "−0.3 to 0 eV": 0.88, "0 to 0.3 eV": 0.58, "0 to 1.5 eV": 0.29}, "shares_at_the_fermi_level_percent": {"Si 3p": 56, "Ca 3d": 21, "Sr 4d": 17, "the rest": 6}, "states_at_the_fermi_level_per_eV_per_atom_of_its_element": {"Sr 4d": 0.59, "Ca 3d": 0.47, "Si 3p": 0.95}}, "structure": {"cell": {"a": 8.206, "b": 8.024, "c": 7.75, "beta": 105.18}, "sites": [["Sr", "4e", 0.3011, 0.1755, 0.4133], ["Ca", "2a", 0, 0, 0], ["Ca", "4e", 0.2559, 0.6825, 0.2497], ["Si", "4e", 0.0031, 0.6065, 0.8936], ["Si", "4e", 0.4276, 0.5266, 0.611]], "relaxed_in": "r²SCAN", "starting_structure": "a calculated one from the Alexandria database"}, "ground_state": {"method": "r²SCAN", "program": "our DFT code", "energy_above_hull_meV_per_atom": 39, "magnetic_order": "ferromagnetic", "kind_of_order_is_decided_in_this_method": false}, "notes_on_the_results": {"notes": ["Within 1.5 eV of the Fermi level the density of states, per eV and atom and averaged over about 0.1 eV, is highest (1.08) at −1.45 eV. It stays above half of that from −2.23 to −1.23 eV, which reaches beyond those 1.5 eV. Unaveraged, it is under 0.002, as in a gap or a very light band, from about +0.63 to +1.18 eV.", "The remaining notes are on the crystal's structure and ground state.", "The magnetic order is undecided, since a rougher run with opposed spins, which are slight within the atomic spheres, ended near or below parallel spins and wasn't followed up. DFT often gives a metal weak moments that the real one lacks, so this one's may not be real."]}, "run_times": {"this_property": ["Our DFT code, r²SCAN single point with density of states, 2 runs (18 atoms, 5×5×5 k-mesh, 648-point k-mesh for the density of states, spin-polarised): 2.7 to 2.9 min each on 16 vCPUs (AMD EPYC).", "Of these, the runs added for the analysis of the shells (methods run: r²SCAN) used 46 vCPU-minutes.", "Of these, the runs added for the analysis of the Fermi level (methods run: r²SCAN) used 44 vCPU-minutes.", "A calculation may also rest on runs that weren't added for it."]}}